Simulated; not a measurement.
{"formula": "MoB3", "space_group": "R-3m", "property": "Bader charges", "method": {"name": "r²SCAN, with Bader's analysis of the density", "program": "our DFT code", "known_error": "In our tests on over 100 crystals, our DFT code's and VASP's mean charges of an element differed by 0.01 e in the median, and by about 0.3 e at most, in perchlorates, where our DFT code's match a calculation with all the electrons."}, "notes": ["A Bader charge is not an oxidation state: in a salt it's usually smaller, and in an alloy it also counts how the atoms share the space.", "Our own script averages the atoms' charges, and gives any maximum of the density on a bond between two like atoms of a non-metal or metalloid to those atoms.", "Electrons between the atoms, as in an electride, count as an atom's unless the density has a maximum there."], "structure": {"cell": {"a": 5.205, "c": 9.353}, "sites": [["Mo", "6c", 0, 0, 0.1647], ["B", "18f", 0.3349, 0, 0]], "relaxed_in": "r²SCAN", "starting_structure": "a calculated one from the Materials Project"}, "values": {"mean_charges_e": {"Mo": 1.2, "B": -0.4}, "mean_basin_volumes_Å3": {"Mo": 11.5, "B": 8.3}}, "ground_state": {"method": "r²SCAN", "program": "our DFT code", "energy_above_hull_meV_per_atom": 2, "magnetic_order": "none"}, "run_times": {"this_property": ["Our DFT code, r²SCAN single point with Bader charges (8 atoms, 1,350 k-points): 11 s on 4 vCPUs (AMD EPYC)."]}}